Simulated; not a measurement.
{"formula": "TiNbNi", "space_group": "Fddd", "property": "orbital make-up of the electronic states", "method": {"name": "r²SCAN, with Löwdin's projections of the states", "program": "our DFT code", "known_error": "In our tests on 61 crystals, our DFT code and VASP agreed within 0.05 eV on a centre and 1 point on a share nine times in ten, but another choice of orbitals often changes a share by 10 to 60% of itself, and typically moves a centre by 0.1 eV, or by 0.3 for an early metal's d and 0.7 for a metal's p."}, "notes": ["Our DFT code projects the states on free atoms' orbitals, made orthogonal by Löwdin's method, and our own script averages over energy, so counts and shares are approximate.", "A shell's centre is the mean energy of the middle 80% of its filled states, over all its element's atoms, and its marks are the means around their 10% and 90% points. Its count includes its share of the bonds, so a formally empty shell has one too.", "Energies are from the Fermi level, and states are counted down to −12 eV, or −17 for Ti 3d and Nb 4d. A shell may have gaps between its marks, so its centre is a mean and needn't be a level. Weight in a distant band can pull a mark far out, and the centre too.", "Densities of states are of both spins, and are converged to about 5%, except beside narrow peaks and in dips. Those at the Fermi level are averaged over about 0.1 eV, so beside a steep edge they take in its tail.", "The rest of the states lies in shells that aren't named, such as most elements' outer s, or in no orbital, as between the atoms. Most metals' empty p shells aren't projected on, so their neighbours' counts and shares take in part of that weight."], "caution": "The crystal's structure or ground state is in some doubt; see the notes after the results.", "values": {"filled_shells": {"Ti 3d": {"electrons_per_atom": 2.8, "centre_eV": -1.67, "lower_mark_eV": -3.8, "upper_mark_eV": -0.3}, "Nb 4d": {"electrons_per_atom": 4.4, "centre_eV": -2.08, "lower_mark_eV": -4.1, "upper_mark_eV": -0.5}, "Ni 3d": {"electrons_per_atom": 8.7, "centre_eV": -2.71, "lower_mark_eV": -3.8, "upper_mark_eV": -1.3}}, "states_at_the_fermi_level_per_eV_per_atom": 0.91, "mean_states_per_eV_per_atom_in_ranges_from_the_fermi_level": {"−1.5 to 0 eV": 1.08, "−0.3 to 0 eV": 0.79, "0 to 0.3 eV": 1.09, "0 to 1.5 eV": 1.06}, "shares_at_the_fermi_level_percent": {"Ti 3d": 40, "Nb 4d": 35, "Ni 3d": 12, "the rest": 13}, "states_at_the_fermi_level_per_eV_per_atom_of_its_element": {"Ti 3d": 1.11, "Nb 4d": 0.95, "Ni 3d": 0.33}}, "structure": {"origin_choice": 2, "cell": {"a": 4.757, "b": 8.422, "c": 18.104}, "sites": [["Ti", "16g", 0.125, 0.125, 0.0469], ["Nb", "16f", 0.125, 0.4531, 0.125], ["Ni", "16g", 0.125, 0.125, 0.5008]], "relaxed_in": "r²SCAN", "starting_structure": "a calculated one from the Alexandria database"}, "ground_state": {"method": "r²SCAN", "program": "our DFT code", "energy_above_hull_meV_per_atom": 32, "magnetic_order": "ferromagnetic", "kind_of_order_is_decided_in_this_method": false}, "notes_on_the_results": {"notes": ["Within 1.5 eV of the Fermi level the density of states, per eV and atom and averaged over about 0.1 eV, is highest (1.25) at +0.90 eV. Within 1.5 eV of the Fermi level it is lowest (0.75) at −0.15 eV.", "The remaining notes are on the crystal's structure and ground state.", "Another structure of this formula, one from Alexandria in space group Fmmm, lies 10 meV per atom below the crystal.", "The magnetic order is undecided, since the lowest states are too close to rank with confidence. DFT often gives a metal weak moments that the real one lacks, so this one's may not be real."]}, "run_times": {"this_property": ["Our DFT code, r²SCAN single point with density of states (12 atoms, 9×9×9 k-mesh, 16×16×16 k-mesh for the density of states, spin-polarised): 5.4 min on 16 vCPUs (Intel Xeon)."]}}